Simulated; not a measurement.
{"formula": "MgAl2O4", "space_group": "Fd-3m", "property": "core-level binding energy in X-ray photoemission", "of": {"line": "Al 2p3/2"}, "method": {"name": "HSE06 without the valence electrons' spin–orbit coupling, with a core electron taken out of one atom in a supercell of 112 atoms, and the valence electrons relaxed (ΔSCF)", "program": "dft", "known_error": "In our tests without moments, this calculation in HSE06 missed 25 measured lines of B to Ti by 0.45 eV on average, mostly on the low side."}, "notes": ["The hole leaves the supercell charged. The DFT code adds 0.70 eV for its periodic images, with the electrons' permittivity of 2.9 that it gives in r²SCAN.", "Counted from the valence band's top, an energy tells as much of that top as of the atom's charge, and a spectrum that is counted from the Fermi level would lie higher.", "The energies are the calculation's own, with no measured line to set their scale. In the supercell, the DFT code's search for a lower state of the electrons was off. Satellites, vibrations and surfaces are left out.", "The remaining notes are on the crystal's structure and ground state.", "The gap in r²SCAN is typically 20 to 30% too narrow, by our tests."], "structure": {"origin_choice": 2, "cell": {"a": 8.085}, "sites": [["Mg", "8a", 0.125, 0.125, 0.125], ["Al", "16d", 0.5, 0.5, 0.5], ["O", "32e", 0.2636, 0.2636, 0.2636]], "relaxed_in": "r²SCAN", "starting_structure": "a measured one from the Crystallography Open Database"}, "values": {"binding_energy_from_the_valence_band_top_eV": 70.56, "counted_from": "the valence band's top"}, "ground_state": {"method": "r²SCAN", "program": "dft", "energy_above_hull_meV_per_atom": 0, "magnetic_order": "none"}, "notes_on_the_results": {"notes": ["The same calculation in plain r²SCAN gives 72.96 eV. Part of that difference is the core's own, and alike in all of the element's crystals."]}, "run_times": {"this_property": ["HSE06 single point (14 atoms, 32 k-points): 8 s on 16 vCPUs (AMD EPYC).", "r²SCAN DFPT permittivity and Born charges with their ground state (14 atoms, 4×4×4 k-mesh, 4×4×4 k-mesh for the density and further k-points of its own for the field's response): 11 s on 4 vCPUs (AMD EPYC).", "pydefect, image-charge correction: 2 s on 4 vCPUs (AMD EPYC).", "HSE06 ΔSCF core-level binding energy from a ground state and a spin-polarised core-hole run (112 atoms, 4 k-points): 15 min on 16 vCPUs (AMD EPYC).", "r²SCAN single point (14 atoms, 32 k-points): 5 s on 4 vCPUs (AMD EPYC).", "r²SCAN ΔSCF core-level binding energy from a ground state and a spin-polarised core-hole run (112 atoms, 4 k-points): 40 s on 16 vCPUs (AMD EPYC).", "Together these used 4.1 vCPU-hours."]}}